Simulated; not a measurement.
{"formula": "NiRh4Pt4", "space_group": "I4/mmm", "property": "plasma frequency and Fermi velocity", "method": {"name": "r²SCAN", "program": "The DFT code and BoltzTraP2 26.3.1", "known_error": "In our tests on 28 metals, its plasma frequencies missed the measured ones by 13% in the median and were mostly too high, most of all in the magnets Fe and FeSn, at 1.7 and 2.6 times the measured."}, "notes": ["BoltzTraP2 interpolated the bands from 7017 irreducible k-points. The sums over the Fermi surface are at 300 K, without spin–orbit coupling. The plasma frequency is Drude's, unscreened. All electrons are taken to have one mean free path λ, which isn't calculated. Correlations that make electrons heavier are left out.", "These are the figures of the magnetic order that is given, and can change much with that order.", "The remaining notes are on the crystal's structure and ground state.", "r²SCAN can give a metal moments that are too large, or that the real one lacks, and can choose the wrong order."], "values": {"plasma_frequency_eV": 6.11, "rms_fermi_velocity_1e5_m_per_s": 4.28, "resistivity_times_mean_free_path_1e-16_ohm_m2": 6.34, "lowest_plasma_frequency_eV": 6.09, "highest_plasma_frequency_eV": 6.14, "resistivity_times_mean_free_path_along_best_axis_1e-16_ohm_m2": 6.19, "resistivity_times_mean_free_path_along_worst_axis_1e-16_ohm_m2": 6.43, "spin_polarisation_of_current_percent": 2}, "structure": {"cell": {"a": 8.191, "c": 3.818}, "sites": [["Ni", "2a", 0, 0, 0], ["Rh", "8i", 0.3375, 0, 0], ["Pt", "8h", 0.3357, 0.3357, 0]], "relaxed_in": "r²SCAN", "starting_structure": "a calculated one from the Alexandria database"}, "ground_state": {"method": "r²SCAN", "program": "dft", "energy_above_hull_meV_per_atom": 23, "magnetic_order": "ferromagnetic"}, "notes_on_the_results": {"notes": ["The plasma frequency is 6.09 eV in the ab plane and 6.14 along c, with a root mean square of 6.11.", "The resistivity times λ is 6.43 × 10⁻¹⁶ Ω m² in the ab plane and 6.19 along c, with a harmonic mean of 6.34.", "The mean plasma frequency is 4.35 eV for the majority spin and 4.28 eV for the minority spin, which add in squares. In these sums the two spins have 0.53 and 0.58 states per eV and atom, with root-mean-square velocities of 4.40 and 4.16 × 10⁵ m/s. With one relaxation time, the current's spin polarisation is 2%, in favour of the majority spin."]}, "run_times": {"this_property": ["r²SCAN single point with band energies, 33 runs (9 atoms, 1,280 k-points, spin-polarised): from 26 s (bands at 78 k-points) to 43 s (bands at 320 k-points) on 16 vCPUs (AMD EPYC), summing to 18 min.", "BoltzTraP2, band interpolation and Boltzmann transport, 5 runs (9 atoms, 25 bands): from 19 s (78 irreducible k-points) to 1.7 min (2,584 irreducible k-points) on 4 vCPUs (AMD EPYC), summing to 3.3 min.", "BoltzTraP2, band interpolation and Boltzmann transport (9 atoms, 25 bands, 7,017 irreducible k-points): 4.6 min on 32 vCPUs (AMD EPYC).", "Together these used 7.6 vCPU-hours."]}}